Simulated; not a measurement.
{"formula": "GaCr3S5", "space_group": "P1", "property": "refractive index and optical absorption", "method": {"name": "r²SCAN by independent particles, moved to HSE06's gap, without excitons, local fields, phonons or spin–orbit coupling", "program": "dft", "known_error": "We have no test on magnets, and in our tests on 54 other crystals with direct gaps over 1.2 eV, it missed the refractive index measured below the gap by 3% on average."}, "notes": ["In a magnet one shift for all transitions is crude, and those within an ion's own shell, which colour many such crystals, are missing.", "HSE06 can open a false gap in a magnetic chalcogenide, pnictide or intermetallic compound of V, Cr, Fe, Co or Ni that is really a metal, or make a real gap far too wide: in one of our tests three times the measured one.", "The onsets share the error of HSE06's gap. In our tests on 44 magnetic insulators of 3d metals, HSE06 missed the measured gap, mostly an edge of absorption, by 0.7 eV on average, and was usually too wide.", "Coordinates of k are in the reciprocal axes of the conventional cell.", "The remaining notes are on the crystal's structure and ground state.", "r²SCAN can choose the wrong magnetic order, or give one to a crystal that really has none."], "caution": "Some of these results are doubtful; see the notes after them.", "structure": {"cell": {"a": 3.474, "b": 9.839, "c": 10.857, "alpha": 106.14, "beta": 99.16, "gamma": 99.99}, "sites": [["Ga", "1a", 0, 0, 0], ["Ga", "1a", 0.4084, 0.3085, 0.4071], ["Cr", "1a", 0.1941, 0.6491, 0.2005], ["Cr", "1a", 0.4588, 0.3972, 0.9849], ["Cr", "1a", 0.4752, 0.5945, 0.8162], ["Cr", "1a", 0.6972, 0.1546, 0.7037], ["Cr", "1a", 0.9197, 0.7141, 0.5892], ["Cr", "1a", 0.9408, 0.9109, 0.4319], ["S", "1a", 0.0227, 0.3842, 0.1261], ["S", "1a", 0.0582, 0.7634, 0.8207], ["S", "1a", 0.1255, 0.1662, 0.551], ["S", "1a", 0.2696, 0.1454, 0.8565], ["S", "1a", 0.3363, 0.5445, 0.5843], ["S", "1a", 0.3688, 0.9131, 0.2858], ["S", "1a", 0.5152, 0.8942, 0.5973], ["S", "1a", 0.6225, 0.6559, 0.0517], ["S", "1a", 0.7713, 0.6516, 0.3526], ["S", "1a", 0.8818, 0.4141, 0.8143]], "relaxed_in": "r²SCAN", "starting_structure": "a guess, made by putting other elements into another crystal's structure, and relaxing or resizing it with learned potentials"}, "values": {"refractive_index_at_long_wavelengths": 3.02, "electronic_permittivity": 9.11, "refractive_index_at_589_nm": 3.65, "refractive_index_at_589_nm_by_polarisation": {"at 60° from c": 3.55, "at 26° from b": 3.62, "at 29° from a": 3.79}, "birefringence_at_long_wavelengths": 0.147, "birefringence_at_589_nm": 0.237, "abbe_number": null, "onset_of_direct_absorption_at_1_per_μm_eV": 1.95, "onset_above_band_gap_eV": 0.3, "onset_of_direct_absorption_at_10_per_μm_eV": 2.43, "direct_absorption_at_589_nm_per_μm": 2.1, "efficiency_of_an_ideal_solar_cell_0.5_μm_thick_by_direct_absorption_percent": 19.4}, "ground_state": {"method": "r²SCAN", "program": "dft", "energy_above_hull_meV_per_atom": 80, "magnetic_order": "ferrimagnetic", "kind_of_order_is_decided_in_this_method": false}, "notes_on_the_results": {"notes": ["Every transition is moved up by 0.81 eV, which makes the least direct gap 1.85 eV, as in HSE06. The band gap in HSE06 is 1.65 eV, and without phonons nothing is absorbed between the two.", "The transition across r²SCAN's least direct gap, at the zone-boundary point k = (0, 0.5, 0), is weak: its Kane energy 2|p|²/m is 0.17 eV, as a mean over polarisations. The first transition at that point whose mean Kane energy is 1 eV or more lies 1.05 eV higher.", "Some polarisation reaches 1 per μm at 1.87 eV, and at 2.15 eV all of them do, a spread of 0.28 eV. The first polarisation lies at 11° from c and the last nearly perpendicular to the bc plane, 76° apart. In between, the strongest absorption falls back to 1.6 per μm, at 2.04 eV.", "Up to 9 eV, the mean ε₂, smoothed by 0.1 eV, has peaks of 10 at 3.0 eV and 10 at 5.0 eV.", "Light of 589 nm lies above the direct gap, so the index there is the real part of a complex one, which we haven't tested and which can change fast with the wavelength. The mean index rises by 0.5848 from 656 to 486 nm, for an Abbe number of 4.5, which doesn't count, since the crystal absorbs at or near those wavelengths.", "Sunlight (AM1.5G) offers 23.9 mA/cm² above the band gap of 1.65 eV, of which a film 500 nm thick on a mirror, with no reflection at its front, absorbs 15.7 by direct transitions. With only the radiative loss of a perfect absorber with that gap, a film's efficiency would be 19.4%.", "The remaining notes are on the crystal's structure and ground state.", "The crystal's relaxation began in space group C2/m with 18 atoms in the primitive cell, and didn't keep that symmetry.", "The magnetic order is undecided, since the order that was lowest in rougher runs has no final run on this structure.", "The pattern of the opposed spins is in doubt, since the order that was lowest in rougher runs seems to lack a change of structure by which the ground state gained.", "Without a U, the gap in r²SCAN of a compound with moments on an open d shell can be several times too narrow."]}, "run_times": {"this_property": ["HSE06 single point with band energies (18 atoms, 24 k-points, bands at 5 k-points, spin-polarised): 66 s on 16 vCPUs (AMD EPYC).", "r²SCAN single point with independent-particle optics (18 atoms, 132 k-points, 185 bands, k·p interpolation between the k-points, spin-polarised): 2.8 min on 16 vCPUs (AMD EPYC).", "r²SCAN single point with independent-particle optics (18 atoms, 132 k-points, 1 k-point for the optics, 56 empty bands, spin-polarised): 2.4 min on 16 vCPUs (AMD EPYC).", "Together these used 99 vCPU-minutes."]}}